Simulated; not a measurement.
{"formula": "Na5SnP3", "space_group": "P2_1/c", "property": "refractive index and optical absorption", "method": {"name": "r²SCAN by independent particles, moved to HSE06's gap, without excitons, local fields, phonons or spin–orbit coupling", "program": "dft", "known_error": "In our tests on 54 crystals with direct gaps over 1.2 eV, it missed the refractive index measured below the gap by 3% on average, while Abbe numbers were about a quarter too high, and absorption near the edge was often only half the measured."}, "notes": ["The onsets share the error of HSE06's gap. In our tests on 150 semiconductors to which it gave 1 to 4 eV, HSE06 missed the measured gap by 0.3 eV on average, and was up to about 1 eV too narrow in ionic ones.", "The remaining notes are on the crystal's structure and ground state.", "The gap in r²SCAN is typically 20 to 30% too narrow, by our tests."], "caution": "Some of these results are doubtful; see the notes after them.", "structure": {"cell": {"a": 8.275, "b": 7.417, "c": 15.613, "beta": 121.54}, "sites": [["Na", "4e", 0.0037, 0.1611, 0.0817], ["Na", "4e", 0.092, 0.0028, 0.761], ["Na", "4e", 0.2545, 0.5202, 0.0887], ["Na", "4e", 0.3158, 0.6437, 0.7426], ["Na", "4e", 0.41, 0.0383, 0.0883], ["Sn", "4e", 0.3374, 0.1468, 0.4105], ["P", "4e", 0.0604, 0.2334, 0.9175], ["P", "4e", 0.3368, 0.703, 0.9295], ["P", "4e", 0.3597, 0.2441, 0.2633]], "relaxed_in": "r²SCAN", "starting_structure": "a measured one from the Crystallography Open Database"}, "values": {"refractive_index_at_long_wavelengths": 2.7, "electronic_permittivity": 7.26, "refractive_index_at_589_nm": 3.39, "refractive_index_at_589_nm_by_polarisation": {"along b": 3.28, "at 12° from a": 3.42, "at 19° from c": 3.45}, "birefringence_at_long_wavelengths": 0.09, "birefringence_at_589_nm": 0.174, "abbe_number": null, "onset_of_direct_absorption_at_1_per_μm_eV": 1.86, "onset_above_band_gap_eV": 0.12, "onset_of_direct_absorption_at_10_per_μm_eV": 2.26, "direct_absorption_at_589_nm_per_μm": 6.1, "efficiency_of_an_ideal_solar_cell_0.5_μm_thick_by_direct_absorption_percent": 24.8}, "ground_state": {"method": "r²SCAN", "program": "dft", "energy_above_hull_meV_per_atom": 0, "magnetic_order": "none"}, "notes_on_the_results": {"notes": ["Every transition is moved up by 0.20 eV, which makes the least direct gap 1.74 eV, as in HSE06. That is also its band gap.", "The transition across r²SCAN's least direct gap, at Γ, is allowed: its Kane energy 2|p|²/m is 2.38 eV, as a mean over polarisations. Another strong transition lies only 0.11 eV higher, and isn't counted.", "Some polarisation reaches 1 per μm at 1.77 eV, and at 1.95 eV all of them do, a spread of 0.18 eV. The first polarisation lies along b and the last at 21° from a, 90° apart.", "Up to 9 eV, the mean ε₂, smoothed by 0.1 eV, has peaks of 8.8 at 3.5 eV and 11 at 5.2 eV.", "Light of 589 nm lies above the direct gap, so the index there is the real part of a complex one, which we haven't tested and which can change fast with the wavelength. The mean index rises by 0.2088 from 656 to 486 nm, for an Abbe number of 11.4, which doesn't count, since the crystal absorbs at or near those wavelengths.", "Sunlight (AM1.5G) offers 21.4 mA/cm² above the band gap of 1.74 eV, of which a film 500 nm thick on a mirror, with no reflection at its front, absorbs 18.7. With only the radiative loss of a perfect absorber with that gap, a film's efficiency would be 24.8%."]}, "run_times": {"this_property": ["HSE06 single point with band energies (36 atoms, 12 k-points, bands at 7 k-points): 44 s on 32 vCPUs (AMD EPYC).", "r²SCAN single point with independent-particle optics (36 atoms, 24 k-points, 12-point k-mesh for the optics, 300 bands, k·p interpolation between the k-points): 65 s on 16 vCPUs (AMD EPYC).", "r²SCAN single point with independent-particle optics (36 atoms, 24 k-points, 1 k-point for the optics, 60 empty bands): 33 s on 16 vCPUs (AMD EPYC).", "Together these used 50 vCPU-minutes."]}}